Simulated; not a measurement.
{"formula": "Y2OS2", "space_group": "P2_1/c", "property": "lattice thermal conductivity", "of": {"temperature_K": 600}, "method": {"name": "the phonons' Boltzmann equation with three-phonon, four-phonon and isotope scattering, and wave-like tunnelling between branches, on forces from r²SCAN", "program": "The DFT code, phono3py 4.13 and FourPhonon 1.3, with our own scripts for the force constants", "known_error": "In our test of r²SCAN near 300 K on 44 crystals that are bonded in three dimensions, it lay typically 13% above single crystals' measured values and 50% above polycrystals', and one in ten was off by a factor of 2."}, "notes": ["The conductivity is a mean over directions, for the perfect lattice as it is at 0 K, whether or not that survives to this temperature.", "The force constants were fitted to the forces in 70 randomly displaced supercells, with Born charges found by perturbation theory with r²SCAN.", "The strongest bonds set the cubic forces' share, which says little of a loosely held atom.", "The carriers' medians are weighted by the heat that each mode carries, and that of the free path needn't be the product of the other two. These medians follow whichever modes still carry the heat, so more scattering can raise them.", "Branches are counted from the lowest at each wavevector.", "The phonons' mesh has 343 wavevectors, and a listed mode's share of the heat is that of all its equivalent wavevectors together. The modes nearest Γ also stand for the longer waves that the mesh misses, so their shares, and those of the lowest frequencies, depend on the mesh.", "Tunnelling between branches is in the conductivity, and is left out of the shares of the heat and of the medians.", "The grains' walls are taken to scatter every phonon. The values by axis within one grain have the bulk crystal's tunnelling.", "An element's sites are numbered in the order in which the structure lists them.", "Wavevectors q are in the reciprocal axes of the conventional cell.", "The remaining notes are on the crystal's structure and ground state.", "The gap in r²SCAN is typically 20 to 30% too narrow, by our tests."], "values": {"conductivity_W_per_m_K": 2.1, "conductivity_by_axis_W_per_m_K": {"a": 1.9, "b": 2.4, "c": 2.0}, "principal_conductivities_W_per_m_K": [1.8, 2.1, 2.4], "isotopically_pure_conductivity_W_per_m_K": 2.1, "conductivity_in_100_nm_grains_W_per_m_K": 1.8, "conductivity_by_axis_within_one_100_nm_grain_W_per_m_K": {"a": 1.6, "b": 2.0, "c": 1.7}, "frequency_below_which_heat_is_carried_in_100_nm_grains_cm-1": {"50%": 66, "90%": 191}, "percent_of_heat_by_the_lowest_three_branches_in_100_nm_grains": 64, "lattice_thermal_diffusivity_mm2_per_s": 1.0, "isochoric_heat_capacity_MJ_per_m3_K": 2.07, "heat_carriers": {"median_free_path_nm": 16, "median_speed_km_per_s": 2.9, "median_lifetime_ps": 5.1, "percent_of_heat_capacity_that_carries_half_the_heat": 0.73}, "frequency_below_which_heat_is_carried_cm-1": {"50%": 55, "90%": 170}, "percent_of_heat_by_frequency_cm-1": {"0 to 25": 7, "25 to 50": 35, "50 to 75": 25, "75 to 100": 8, "100 to 125": 5, "125 to 150": 6, "150 to 175": 4, "175 to 200": 2, "200 to 225": 1, "225 to 250": 2, "over 250": 4}, "percent_of_heat_by_branch": {"1": 24, "2": 25, "3": 22, "4": 2, "5": 2, "6": 1, "7 to 60": 24}, "modes_that_carry_the_most_heat": [{"branch": 3, "at": "q = (0, 1/7, 0)", "equivalent_wavevectors": 2, "frequency_cm-1": 41, "speed_km_per_s": 5.8, "lifetime_ps": 16, "percent_of_heat": 4.1}, {"branch": 3, "at": "q = (1/7, 0, 0)", "equivalent_wavevectors": 2, "frequency_cm-1": 33, "speed_km_per_s": 5.5, "lifetime_ps": 14, "percent_of_heat": 2.5}, {"branch": 3, "at": "q = (1/7, 1/7, 0)", "equivalent_wavevectors": 4, "frequency_cm-1": 54, "speed_km_per_s": 5.5, "lifetime_ps": 6.8, "percent_of_heat": 2.4}, {"branch": 3, "at": "q = (0, 1/7, 1/7)", "equivalent_wavevectors": 4, "frequency_cm-1": 60, "speed_km_per_s": 5.8, "lifetime_ps": 5.5, "percent_of_heat": 2.2}, {"branch": 3, "at": "q = (0, 0, 1/7)", "equivalent_wavevectors": 2, "frequency_cm-1": 41, "speed_km_per_s": 5.6, "lifetime_ps": 9.3, "percent_of_heat": 2.2}, {"branch": 2, "at": "q = (1/7, 1/7, 0)", "equivalent_wavevectors": 4, "frequency_cm-1": 30, "speed_km_per_s": 3.3, "lifetime_ps": 15, "percent_of_heat": 1.8}, {"branch": 1, "at": "q = (1/7, 0, 0)", "equivalent_wavevectors": 2, "frequency_cm-1": 18, "speed_km_per_s": 3.1, "lifetime_ps": 33, "percent_of_heat": 1.8}, {"branch": 1, "at": "q = (1/7, 1/7, 0)", "equivalent_wavevectors": 4, "frequency_cm-1": 27, "speed_km_per_s": 3.0, "lifetime_ps": 16, "percent_of_heat": 1.7}], "heat_capacity_weighted_anharmonic_linewidth_percent_of_frequency": 3.2, "cubic_forces_at_classical_thermal_displacements_percent_of_harmonic": 21, "four_phonon_percent_of_heat_carrying_phonons_scattering": 8, "tunnelling_percent_of_conductivity": 20}, "structure": {"cell": {"a": 8.282, "b": 6.89, "c": 6.866, "beta": 99.48}, "sites": [["Y", "4e", 0.0757, 0.1444, 0.3217], ["Y", "4e", 0.3612, 0.5541, 0.2497], ["O", "4e", 0.1166, 0.0872, 0.6494], ["S", "4e", 0.1801, 0.6335, 0.5758], ["S", "4e", 0.4241, 0.2234, 0.4694]], "relaxed_in": "r²SCAN", "starting_structure": "a measured one from the Crystallography Open Database"}, "ground_state": {"method": "r²SCAN", "program": "dft", "energy_above_hull_meV_per_atom": 11, "magnetic_order": "none"}, "notes_on_the_results": {"notes": ["The direction of the lowest principal value lies 23° from the normal to b and c.", "The conductivity would be 8% higher without four-phonon scattering, and unchanged in the relaxation-time approximation.", "Our own correction for the longest sound waves, which phono3py's mesh samples poorly, gives 12% of the conductivity.", "Tunnelling isn't calculated again for the mean values without four-phonon scattering, with one isotope of each element and in grains, but is held at 0.42 W/(m K).", "By the fitted force constants, the lowest optical mode at Γ is 84 cm⁻¹, with 74% of its kinetic energy on Y (70% on Y1) and 24% on S (24% on S1); and the lowest mode of the waves that double the cell, at q = (1/2, 0, 0), is 60 cm⁻¹, moving the atoms mostly along c, with 73% of its kinetic energy on Y (60% on Y2 and 13% on Y1) and 25% on S (21% on S2).", "A separate calculation of its harmonic spectrum, by frozen waves, found no imaginary mode at its own wavevectors."]}, "run_times": {"this_property": ["Drawing of randomly displaced supercells: 2 s on 4 vCPUs (AMD EPYC).", "r²SCAN single point, 74 runs: from 7 s (80 atoms, 2 k-points) to 38 s (100 atoms, 2×2×2 k-mesh) on 16 vCPUs (AMD EPYC), summing to 17 min.", "r²SCAN DFPT permittivity and Born charges with their ground state (20 atoms, 24 k-points, further k-points of its own for the field's response): 24 s on 16 vCPUs (AMD EPYC).", "phono3py and FourPhonon, phonon Boltzmann transport with three-phonon scattering and randomly sampled four-phonon processes, after a fit of force constants to given forces (20 atoms, 343 three-phonon q-points): 5.2 min on 16 vCPUs (AMD EPYC).", "Together these used 5.9 vCPU-hours."]}}